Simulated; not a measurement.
{"formula": "FeBO3", "space_group": "R-3c", "property": "the optical frequencies, with the atoms that move in each", "method": {"name": "lattice dynamics at Γ, starting from the crystal as relaxed in revPBE+D3", "program": "our DFT code", "run_in": "revPBE+D3", "as_run": ["Our DFT code calculated the vibrations at Γ by perturbation theory in revPBE+D3, for the relaxed crystal, in its magnetic order."], "in_general": "The harmonic frequencies at the zone centre of the primitive cell are calculated in the ground state's own method and magnetic order, for a metal or an insulator. They leave out the longitudinal shift, anharmonicity and the rest of the zone, so they can't show that a crystal is stable. Against 15 or more crystals' measurements, r²SCAN's and HSE06's highest frequency was typically 2 or 3% off, more if soft. Our DFT code gives the force constants, or VASP the forces on displaced atoms, from which our own scripts take them. The scripts impose the crystal's symmetry and the acoustic sum rule, and find the modes."}, "notes": ["Our DFT code calculated the vibrations at Γ by perturbation theory in revPBE+D3, for the relaxed crystal, in its magnetic order."], "caution": "Some of these results are doubtful; see the notes after them.", "structure": {"cell": {"a": 4.674, "c": 14.589}, "sites": [["Fe", "6b", 0, 0, 0], ["B", "6a", 0, 0, 0.25], ["O", "18e", 0.2964, 0, 0.25]], "relaxed_in": "revPBE+D3", "starting_structure": "a measured one from the Crystallography Open Database"}, "values": {"lowest_optical_vibration_at_Γ_in_cm⁻¹": 189, "highest_vibration_at_Γ_without_the_longitudinal_shift_in_cm⁻¹": 1174}, "notes_on_the_results": {"notes": ["Optical vibrations at Γ in cm⁻¹, each with the element that has the largest share of its kinetic energy: 189 (49% Fe), 191 (×2, 81% Fe), 239 (×2, 52% O), 244 (×2, 86% O), 293 (100% Fe), 293 (×2, 75% O), 346 (×2, 99% O), 349 (79% O), 354 (93% O), 423 (82% O), 590 (×2, 90% O), 603 (×2, 89% O), 645 (79% B), 678 (61% B), 897 (100% O), 904 (100% O), 1159 (×2, 74% B), 1174 (×2, 75% B). In a polar crystal these are the transverse frequencies.", "Each element's frequency in cm⁻¹, if one of its atoms moved in every primitive cell, all in step, with the other atoms held, as a root mean square over sites and directions: Fe 214, B 904 and O 550. The root mean square of all the frequencies at Γ, with the three acoustic ones as zero, is 595 cm⁻¹."], "on_the_method": {"caveats": ["D3's coefficients change steeply with this crystal's size, which may have given it a false cell, energy, modulus or magnetic order."]}}, "run_times": {"this_calculation": ["Our DFT code, revPBE+D3 DFPT Γ-point phonons with their ground state (10 atoms, 245 k-points, spin-polarised): 54 s on 16 vCPUs (AMD EPYC)."]}}